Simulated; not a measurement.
{"formula": "LiYAs2O7", "space_group": "C2", "property": "relaxed structure and formation energy", "method": {"name": "r²SCAN", "program": "dft", "known_error": "On oxides and halides in our tests, it missed measured formation enthalpies by 0.07 eV per atom and volumes by 1% on average. Its competing phases and elements may have used any of our builds. Put on one zero, their energies agreed within 0.13 meV per atom in nine of ten, but about one magnetic run in fifty ended in another state."}, "notes": ["The hull is built from a list of measured and predicted phases of these elements, in the same method. Most of those were relaxed by a learned potential and then loosely by DFT, which in a few left the potential's cell as it was.", "In our tests the cohesive energies of 22 transition metals missed by 0.4 eV per atom on average, and a compound carries its elements' errors in proportion.", "A label such as O1 counts that element's sites, in the structure's order.", "The formation energy is relative to bcc Li, hcp Y (ferromagnetic in r²SCAN, unlike the real metal; the moments lower that metal by about 40 meV per Y atom), black As (not its usual form) and O₂ molecules.", "Our list of phases has no other structure of this formula, so none was compared.", "The gap in r²SCAN is typically 20 to 30% too narrow, by our tests."], "values": {"formation_energy_eV_per_atom": -2.141, "energy_above_hull_meV_per_atom": 69, "cohesive_energy_eV_per_atom": 4.99, "band_gap_eV": 4.58, "gap_is_direct": false, "least_direct_gap_eV": 4.7, "density_g_per_cm3": 3.93, "volume_Å3_per_atom": 13.73, "magnetic_order": "none", "dimensions_of_bonding": 3, "is_polar": true, "nearest_neighbours_Å": {"As–O": 1.66, "Y–O": 2.19, "Li–O": 2.2}, "neighbours": {"Li": "6 O (2 at 2.20, 2 at 2.27 and 2 at 2.68 Å)", "Y": "6 O (2 at 2.19, 2 at 2.25 and 2 at 2.28 Å) [YO₆ octahedron, angles 80 to 106°]", "As": "4 O at 1.66 to 1.74 Å [AsO₄ tetrahedron, angles 99 to 117°]", "O1": "2 As at 1.74 Å (149° apart)", "O2 and O4": "1 As at 1.67 to 1.68 Å, 1 Y at 2.25 to 2.28 Å and 1 Li at 2.20 to 2.27 Å", "O3": "1 As at 1.66 Å, 1 Y at 2.19 Å and 1 Li at 2.68 Å"}, "shortest_distances_of_other_pairs_Å": {"Li–Y": 3.43}, "lowest_mixture_of_other_formulas": [{"formula": "YAsO4", "space_group": "I4_1/amd", "share_of_atoms": 0.545, "formation_energy_eV_per_atom": -2.621, "structure_is_from": "the Materials Project"}, {"formula": "LiAsO3", "space_group": "R-3", "share_of_atoms": 0.455, "formation_energy_eV_per_atom": -1.716, "structure_is_from": "the Materials Project"}], "energy_above_that_mixture_meV_per_atom": 69}, "structure": {"cell": {"a": 6.944, "b": 8.991, "c": 4.979, "beta": 103.58}, "sites": [["Li", "2a", 0, 0, 0], ["Y", "2a", 0, 0.3812, 0], ["As", "4c", 0.2181, 0.7083, 0.4094], ["O", "2b", 0, 0.7603, 0.5], ["O", "4c", 0.1168, 0.1923, 0.2876], ["O", "4c", 0.1967, 0.5492, 0.2362], ["O", "4c", 0.2437, 0.8543, 0.2109]], "relaxed_in": "r²SCAN", "before_relaxation": {"source": "a guess, made by putting other elements into a known structure and scaling its cell", "space_group": "C2", "cell": {"a": 7.01, "b": 8.826, "c": 5, "beta": 103.95}, "sites": [["Li", "2a", 0, 0, 0], ["Y", "2a", 0, 0.3808, 0], ["As", "4c", 0.2168, 0.7142, 0.4089], ["O", "2b", 0, 0.7877, 0.5], ["O", "4c", 0.1109, 0.1966, 0.2791], ["O", "4c", 0.1758, 0.5409, 0.249], ["O", "4c", 0.2481, 0.8584, 0.1865]]}}, "notes_on_the_results": {"notes": ["DFT reaches this structure both by itself and after a learned potential has taken the relaxation's first steps. No distortion of lower symmetry was looked for, except any that an order of spins or orbitals brings, so the crystal may be unstable against one.", "Through its 6 O, Li shares edges with 3 Y, and corners with 6 As. Through its 6 O, Y shares edges with 3 Li, and corners with 6 As. Through its 4 O, As shares corners with 3 Li, 3 Y and 1 As (As–O–As 149°).", "No moments survive from a start with parallel spins.", "The band gap is indirect, from the zone-boundary point k = (0, 0, 0.5) to Γ. The least direct gap lies at Γ. Here k is in the reciprocal axes of the conventional cell."]}, "run_times": {"relaxation_and_ground_state": ["The learned potential PET-MAD, first guess at the structure, which DFT may not use (11 atoms): 15 s on 4 vCPUs (AMD EPYC).", "r²SCAN single point, 3 runs (11 atoms): from 21 s (75 k-points, spin-polarised) to 31 s (288 k-points) on 4 vCPUs (Intel Xeon), summing to 73 s.", "r²SCAN relaxation, 2 runs (11 atoms): 25 s (40 k-points, 6 steps) and 30 s (75 k-points, 5 steps) on 4 vCPUs (Intel Xeon).", "r²SCAN single point with band energies (11 atoms, 75 k-points, bands at 125 k-points): 10 s on 16 vCPUs (Intel Xeon).", "r²SCAN single point with band energies (11 atoms, 75 k-points, bands at 10 k-points): 17 s on 4 vCPUs (Intel Xeon).", "Together these used 13 vCPU-minutes."]}}